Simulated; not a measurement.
{"formula": "Ir3Si5", "space_group": "P2_1/c", "property": "orbital make-up of the electronic states", "method": {"name": "r²SCAN, with Löwdin's projections of the states", "program": "our DFT code", "known_error": "In our tests on 61 crystals, our DFT code and VASP agreed within 0.05 eV on a centre and 1 point on a share nine times in ten, but another choice of orbitals often changes a share by 10 to 60% of itself, and typically moves a centre by 0.1 eV, or by 0.3 for an early metal's d and 0.7 for a metal's p."}, "notes": ["Our DFT code projects the states on free atoms' orbitals, made orthogonal by Löwdin's method, and our own script averages over energy, so counts and shares are approximate.", "A shell's centre is the mean energy of the middle 80% of its filled states, over all its element's atoms, and its marks are the means around their 10% and 90% points. Its count includes its share of the bonds, so a formally empty shell has one too.", "Energies are from the valence-band top, and states are counted down to −12 eV, or −17 for Si 3p. A shell may have gaps between its marks, so its centre is a mean and needn't be a level. Weight in a distant band can pull a mark far out, and the centre too.", "The shares of the highest filled and the lowest empty state are means over any states that are degenerate with them. Those within 0.3 eV can differ, since a flatter band nearby can outweigh that state.", "The rest of the states lies in shells that aren't named, such as most elements' outer s, or in no orbital, as between the atoms. Most metals' empty p shells aren't projected on, so their neighbours' counts and shares take in part of that weight.", "These states are calculated without spin–orbit coupling, which would split Ir 5d.", "The remaining notes are on the crystal's structure and ground state.", "In an intermetallic compound, boride, carbide or silicide of a transition metal, the gap in r²SCAN can be too wide as well as too narrow."], "structure": {"cell": {"a": 6.427, "b": 14.223, "c": 11.563, "beta": 116.51}, "sites": [["Ir", "4e", 0.0491, 0.2475, 0.2557], ["Ir", "4e", 0.0801, 0.5432, 0.2725], ["Ir", "4e", 0.2332, 0.6642, 0.9941], ["Ir", "4e", 0.236, 0.6662, 0.6329], ["Ir", "4e", 0.4283, 0.0983, 0.1111], ["Ir", "4e", 0.4324, 0.0933, 0.6033], ["Si", "4e", 0.0482, 0.1495, 0.0912], ["Si", "4e", 0.0732, 0.1573, 0.4316], ["Si", "4e", 0.1339, 0.1094, 0.6716], ["Si", "4e", 0.1387, 0.1133, 0.8912], ["Si", "4e", 0.2569, 0.5105, 0.924], ["Si", "4e", 0.2587, 0.5123, 0.7052], ["Si", "4e", 0.328, 0.5566, 0.165], ["Si", "4e", 0.3507, 0.5627, 0.5086], ["Si", "4e", 0.3827, 0.7482, 0.8562], ["Si", "4e", 0.4473, 0.2197, 0.3066]], "relaxed_in": "r²SCAN", "starting_structure": "a calculated one from the Materials Project"}, "values": {"filled_shells": {"Ir 5d": {"electrons_per_atom": 8.1, "centre_eV": -3.92, "lower_mark_eV": -6.9, "upper_mark_eV": -1.7}, "Si 3p": {"electrons_per_atom": 2.7, "centre_eV": -4.69, "lower_mark_eV": -9.5, "upper_mark_eV": -1.0}}, "shares_within_0.3_eV_of_the_valence_band_top_percent": {"Si 3p": 50, "Ir 5d": 35, "the rest": 14}, "shares_within_0.3_eV_of_the_conduction_band_bottom_percent": {"Ir 5d": 46, "Si 3p": 32, "the rest": 23}, "shares_of_the_highest_filled_state_percent": {"Si 3p": 50, "Ir 5d": 36, "the rest": 14}, "shares_of_the_lowest_empty_state_percent": {"Ir 5d": 46, "Si 3p": 29, "the rest": 26}}, "ground_state": {"method": "r²SCAN", "program": "our DFT code", "energy_above_hull_meV_per_atom": 0, "magnetic_order": "none"}, "run_times": {"this_property": ["Our DFT code, r²SCAN single point with density of states (64 atoms, 36 k-points, 216-point k-mesh for the density of states): 6.2 min on 16 vCPUs (AMD EPYC)."]}}